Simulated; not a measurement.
{"what": "Decomposition of Rh(acac)(cod) in the gas", "formula": "RhC13H19O2", "abbreviations": {"acac": "acetylacetonate, C5H7O2", "cod": "1,5-cyclooctadiene, C8H12"}, "about": "The first step by which one uncharged molecule falls into two, in the gas, which competes with atomic layer deposition. Routes of several steps, chains of radicals, reactions between molecules and those on surfaces weren't searched, and any of them can be far faster. The molecule is a precursor, a co-reactant or a possible by-product of a cycle that deposits a conductor, and may never have been made. Formulas show which atoms are joined, and no multiple bonds.", "method": {"program": "The DFT code, in Gaussian basis sets, with all electrons and scalar relativity (X2C), but for the values that are marked as in plane waves.", "search": "The learned potential OrbMol-v2 searched each species' shapes, conformers and spins. It also ranked the breaking of every bond outside a ring, and the usual eliminations, in which an atom or group moves through a ring of up to six to another that then leaves. It sought the saddles of up to six with low products. DFT followed the loss of each ligand from a metal, and what the potential found likeliest of the rest. Retro-ene steps, those that break two bonds of a ring, and most within one alkyl group weren't searched.", "structures": "The lowest few forms of each low spin, and the saddles, were relaxed in PBE0-D3(BJ), which also gave the harmonic vibrations. That used x2c-TZVPPall on C and H, and the energies' basis on other atoms.", "energies": "Single points on those structures, each with a search for lower electronic states, in x2c-TZVPPall (quadruple zeta from K on) with added diffuse functions, and with no counterpoise correction. Open shells are unrestricted, and so is a singlet where that lowers it. Each species has the spin that is lowest in ωB97M-V, which is the main method, and a saddle has the molecule's. ωB97M(2) is a double hybrid, which can fail badly for a partly filled d shell.", "CCSD(T)": "On restricted Hartree–Fock orbitals, in x2c-TZVPPall, plus MP2's change on going to x2c-QZVPPall with added diffuse functions. Hf to Hg instead have cc-pwCVTZ-PP and cc-pwCVQZ-PP, with core potentials. The valence is correlated, with any shells just under it. It isn't extrapolated to a complete basis.", "plane_waves": "Four functionals that are used on metals' surfaces are shown for comparison, and enter no rate. They are PAW single points on the same structures and spins, with 10 Å or more between periodic images, and cutoffs centred on 510 or 570 eV. RPBE has no dispersion, and optB88-vdW is close kin to rev-vdW-DF2, so their agreement shows little.", "thermal_terms": "An ideal gas of rigid rotors with unscaled harmonic vibrations, in one conformer. The entropy of modes under about 100 cm⁻¹ is damped by Grimme's formula. All the methods share these terms, and the spin–orbit shift.", "charges_and_bond_orders": "Intrinsic charges come from the DFT code's own form of intrinsic atomic orbitals, and bond orders are Wiberg–Mayer indices in similar orbitals.", "rates": "A channel with a saddle has transition-state theory's rate, with no tunnelling. One without is a rough ceiling, as no path was calculated: the equilibrium constant, times the rate at which its products would rejoin at every collision of hard spheres 5 Å across. That ceiling and kT/h cap every channel. A barrier to rejoining, a change of spin or the need to line up can make the real rate lower by powers of ten. Each is then slowed to 100 Pa of N2 by Lindemann and Hinshelwood's formula, with strong collisions and harmonic states. They're forward rates alone, and an error of 10 kJ/mol changes one 8-fold at 300 °C. The shared entropies' error can be tenfold too, and isn't in the spread."}, "check_against_measurements": "A check on 9 measured activation energies (of β-hydride elimination from alkyls of B, Al and Ga, and of the decay of SiH4, Si2H6 and GeH4) missed its marks, as only 5 gave a saddle in PBE0. With ωB97M-V added for such saddles, 9 of the same cases give one, and ωB97M-V is off by a mean of 10 kJ/mol (6.3%), and most on Si2H6, whose saddle lies under its products. Its changes between like molecules are 83% off, and too few are clear for a verdict. On 25 measured binding enthalpies of neutral ligands (mostly CO on transition metals, and amines and ethers on group 13), ωB97M-V is off by a mean of 13 kJ/mol (12%), and misses the marks that were set beforehand. On 30 measured transition metals' bond enthalpies (nearly all to F, Cl or methyl, and none of them to Zr or Hf), ωB97M-V is off by a mean of 18 kJ/mol (4.8%), and passes the marks that were set beforehand. On 36 measured main-group bond enthalpies (nearly all to H, halogens or alkyls, and none of them to Ga or In), ωB97M-V is off by a mean of 10 kJ/mol (3.1%), and passes the marks that were set beforehand. Those had too few cases like this molecule's fastest channel to check it. Against 5 measured rates of silanes' and aluminium alkyls' eliminations at high pressure, the rates were off by a mean factor of 18.1 in ωB97M-V, 19.8 in PBE0-D3(BJ) and 86.0 in r²SCAN-D4. As free-energy barriers, in ωB97M-V, 8 differences between them of over 0.2 eV (0.68 on average) were 29% off, and 100% had the right sign. So ωB97M-V missed our pass mark (tenfold, with differences under 50% off and 85% right in sign). No transition metal's rate was checked, nor the slowing at low pressure.", "searched": {"starts_of_the_molecule": 42, "channels_ranked_by_the_learned_potential": 10, "saddles_sought": 1, "saddles_that_it_found": 1}, "doubts": ["A cyclic diene can pass its hydrogens to the metal and on to another ligand, or lose them as H2, in several steps, which the total lacks.", "Some of these results are doubtful; see the notes after them."], "channels": [{"reaction": "Rh(acac)(cod) → Rh(CH3)(cod) + CH3C(O)CHCO", "how": "C moves from C to Rh, in a form in which a ligand has partly or wholly let go of the metal", "products_less_the_molecule": {"enthalpy_at_298_K_kJ_per_mol": {"ωB97M-V": 304.8, "PBE0-D3(BJ)": 305.1, "r²SCAN-D4": 303.5, "ωB97M(2)": 313.5, "CCSD(T)": 308.9}, "agreement": "They agree on its sign, and span 10 kJ/mol, or 3% of ωB97M-V's.", "the_same_in_plane_waves": {"rev-vdW-DF2": 286.4, "r²SCAN+rVV10": 308.1, "optB88-vdW": 287.9, "RPBE": 220.3}, "spin–orbit_shift_within_those_kJ_per_mol (self-consistent two-component PBE0's)": -0.1, "PBE0-D3(BJ)_entropy_at_298_K_and_1_bar_J_per_mol_K": 223}, "saddle": {"notes": "It's the lowest of 24 tries with the learned potential, refined in PBE0-D3(BJ). Only the potential's own saddle, which lies close by, was followed downhill to both sides. At the saddle these bonds of the molecule are already open: Rh–O (3.06 Å). So it may join an isomer of the molecule to a complex of the products. The opening's own barrier wasn't calculated, which makes the rate a ceiling for this route, and another molecule's saddle may be of another kind. In ωB97M-V's enthalpy it lies below the separate products.", "over_the_molecule": {"enthalpy_at_298_K_kJ_per_mol": {"ωB97M-V": 185.6, "PBE0-D3(BJ)": 176.7, "r²SCAN-D4": 158.2, "ωB97M(2)": 174.5, "CCSD(T)": 173.2}, "agreement": "They agree on its sign, and span 27 kJ/mol, or 15% of ωB97M-V's.", "the_same_in_plane_waves": {"rev-vdW-DF2": 146.6, "r²SCAN+rVV10": 156.3, "optB88-vdW": 148.4, "RPBE": 165.5}, "PBE0-D3(BJ)_entropy_at_298_K_and_1_bar_J_per_mol_K": -9}, "in_PBE0-D3(BJ)": {"imaginary_wavenumber_cm⁻¹": 392, "breaking": [{"bond": "C–C", "length_Å": 1.942, "PBE0_order": 0.54}, {"bond": "Rh–O", "length_Å": 3.055, "PBE0_order": 0.1}], "forming": [{"bond": "Rh–C", "length_Å": 2.153, "PBE0_order": 0.34}], "atoms_Å": "Rh 0.000 0.000 0.000; C -1.706 -3.306 -1.962; H -1.161 -4.125 -2.427; H -2.396 -2.873 -2.690; H -2.309 -3.692 -1.138; C -0.789 -2.238 -1.460; O -1.356 -1.230 -0.892; C 0.573 -2.323 -1.586; H 1.070 -3.203 -1.971; C 1.397 -1.203 -1.240; C 0.734 0.471 -1.968; H 1.672 1.014 -2.032; H 0.487 -0.017 -2.907; H -0.099 1.181 -1.778; O 2.590 -1.162 -1.127; C -1.064 -0.053 1.859; H -2.096 -0.237 1.575; C -0.193 -1.139 1.774; H -0.621 -2.081 1.442; C 1.148 -1.253 2.442; H 1.028 -1.552 3.490; H 1.688 -2.064 1.949; C 1.975 0.030 2.337; H 1.764 0.699 3.172; H 3.034 -0.222 2.408; C 1.741 0.755 1.032; H 2.542 0.672 0.307; C 0.822 1.777 0.846; H 1.003 2.453 0.014; C -0.148 2.294 1.874; H -0.923 2.856 1.346; H 0.352 3.017 2.532; C -0.812 1.183 2.692; H -1.762 1.549 3.086; H -0.206 0.928 3.562"}}, "ceiling_on_the_forward_rate_at_300_°C": {"log10_per_s_in_100_Pa_of_N2": {"ωB97M-V": -6.2, "PBE0-D3(BJ)": -6.2, "r²SCAN-D4": -6.1, "ωB97M(2)": -7.0, "CCSD(T)": -6.6}, "in_ωB97M-V": {"at_high_pressure": {"log10_per_s": -6.2, "Arrhenius_energy_kJ_per_mol": 307, "log10_of_the_prefactor_per_s": 21.8}, "log10_of_the_share_of_10_Pa_of_this_reactant_that_this_step_alone_would_split_at_equilibrium": -5.9}}}, {"reaction": "Rh(acac)(cod) → Rh(acac) + cod", "how": "a ligand leaves the metal", "products_less_the_molecule": {"enthalpy_at_298_K_kJ_per_mol": {"ωB97M-V": 349.4, "PBE0-D3(BJ)": 370.4, "r²SCAN-D4": 398.7, "ωB97M(2)": 401.9, "CCSD(T)": 398.3}, "agreement": "They agree on its sign, and span 53 kJ/mol, or 15% of ωB97M-V's.", "the_same_in_plane_waves": {"rev-vdW-DF2": 380.1, "r²SCAN+rVV10": 408.0, "optB88-vdW": 368.9, "RPBE": 300.4}, "spin–orbit_shift_within_those_kJ_per_mol (self-consistent two-component PBE0's)": -3.0, "PBE0-D3(BJ)_entropy_at_298_K_and_1_bar_J_per_mol_K": 214}, "ceiling_on_the_forward_rate_at_300_°C": {"log10_per_s_in_100_Pa_of_N2": {"ωB97M-V": -10.9, "PBE0-D3(BJ)": -12.8, "r²SCAN-D4": -15.4, "ωB97M(2)": -15.7, "CCSD(T)": -15.4}, "in_ωB97M-V": {"at_high_pressure": {"log10_per_s": -10.9, "Arrhenius_energy_kJ_per_mol": 348, "log10_of_the_prefactor_per_s": 20.8}, "log10_of_the_share_of_10_Pa_of_this_reactant_that_this_step_alone_would_split_at_equilibrium": -8.3}}}, {"reaction": "Rh(acac)(cod) → Rh(cod) + acac", "how": "a ligand leaves the metal", "products_less_the_molecule": {"enthalpy_at_298_K_kJ_per_mol": {"ωB97M-V": 417.1, "PBE0-D3(BJ)": 410.7, "r²SCAN-D4": 429.3, "ωB97M(2)": 446.4, "CCSD(T)": 435.0}, "agreement": "They agree on its sign, and span 36 kJ/mol, or 9% of ωB97M-V's.", "the_same_in_plane_waves": {"rev-vdW-DF2": 423.3, "r²SCAN+rVV10": 432.7, "optB88-vdW": 421.0, "RPBE": 347.5}, "spin–orbit_shift_within_those_kJ_per_mol (self-consistent two-component PBE0's)": -0.2, "PBE0-D3(BJ)_entropy_at_298_K_and_1_bar_J_per_mol_K": 227}, "ceiling_on_the_forward_rate_at_300_°C": {"log10_per_s_in_100_Pa_of_N2": {"ωB97M-V": -16.3, "PBE0-D3(BJ)": -15.7, "r²SCAN-D4": -17.4, "ωB97M(2)": -19.0, "CCSD(T)": -17.9}, "in_ωB97M-V": {"at_high_pressure": {"log10_per_s": -16.3, "Arrhenius_energy_kJ_per_mol": 418, "log10_of_the_prefactor_per_s": 21.8}, "log10_of_the_share_of_10_Pa_of_this_reactant_that_this_step_alone_would_split_at_equilibrium": -11.0}}}, {"reaction": "Rh(acac)(cod) → Rh(cyclo[CH2CH2CHCHCH2CHCHCH])(acac) + H", "how": "a covalent bond breaks", "products_less_the_molecule": {"enthalpy_at_298_K_kJ_per_mol": {"ωB97M-V": 370.6, "PBE0-D3(BJ)": 357.1, "r²SCAN-D4": 350.4, "ωB97M(2)": 373.0}, "agreement": "They agree on its sign, and span 23 kJ/mol, or 6% of ωB97M-V's.", "the_same_in_plane_waves": {"rev-vdW-DF2": 360.0, "r²SCAN+rVV10": 350.7, "optB88-vdW": 356.2, "RPBE": 337.3}, "spin–orbit_shift_within_those_kJ_per_mol (self-consistent two-component PBE0's)": -0.2, "PBE0-D3(BJ)_entropy_at_298_K_and_1_bar_J_per_mol_K": 131}, "ceiling_on_the_forward_rate_at_300_°C": {"log10_per_s_in_100_Pa_of_N2": {"ωB97M-V": -16.2, "PBE0-D3(BJ)": -15.0, "r²SCAN-D4": -14.4, "ωB97M(2)": -16.5}, "in_ωB97M-V": {"at_high_pressure": {"log10_per_s": -16.2, "Arrhenius_energy_kJ_per_mol": 373, "log10_of_the_prefactor_per_s": 17.8}, "log10_of_the_share_of_10_Pa_of_this_reactant_that_this_step_alone_would_split_at_equilibrium": -11.4}}}], "these_channels_together": {"conditions": "10 Pa of the vapour in 100 Pa of N2. In ωB97M-V at 300 °C the fastest is Rh(acac)(cod) → Rh(CH3)(cod) + CH3C(O)CHCO, which has only a ceiling. It's for single molecules, with no oligomer counted.", "fastest_of_them_at_300_°C": "the same in every method", "log10_of_the_ceiling_on_the_forward_rate_per_s": {"100 °C": {"ωB97M-V": -21.2, "PBE0-D3(BJ)": -21.2, "r²SCAN-D4": -21.0, "ωB97M(2)": -22.4, "CCSD(T)": -21.8}, "200 °C": {"ωB97M-V": -12.1, "PBE0-D3(BJ)": -12.1, "r²SCAN-D4": -12.0, "ωB97M(2)": -13.1, "CCSD(T)": -12.6}, "300 °C": {"ωB97M-V": -6.2, "PBE0-D3(BJ)": -6.2, "r²SCAN-D4": -6.1, "ωB97M(2)": -7.0, "CCSD(T)": -6.6}, "400 °C": {"ωB97M-V": -2.0, "PBE0-D3(BJ)": -2.1, "r²SCAN-D4": -1.9, "ωB97M(2)": -2.7, "CCSD(T)": -2.3}}, "spread_across_methods_in_powers_of_ten": {"100 °C": 1.4, "200 °C": 1.1, "300 °C": 0.9, "400 °C": 0.8}, "°C_at_which_the_ceiling_on_the_forward_rate_reaches_0.01_per_s": {"ωB97M-V": 405, "PBE0-D3(BJ)": 400, "r²SCAN-D4": 400, "ωB97M(2)": 420, "CCSD(T)": 410}, "°C_at_which_Rh(acac)(cod) → Rh(CH3)(cod) + CH3C(O)CHCO_alone_would_split_1%_of_10_Pa_of_its_reactant_at_equilibrium": {"ωB97M-V": 520, "PBE0-D3(BJ)": 520, "r²SCAN-D4": 515, "ωB97M(2)": 545, "CCSD(T)": 530}}, "species": [{"species": "Rh(acac)(cod)", "spin_in_ωB97M-V": "singlet", "spins_relaxed_in_DFT": ["singlet"], "in_PBE0-D3(BJ)": {"ligands": [{"ligand": "acac", "count": 1, "distances_Å": {"Rh–O": [2.04, 2.041]}, "summed_bond_order": 0.68, "intrinsic_charge_e": -0.52}, {"ligand": "cod", "count": 1, "distances_Å": {"Rh–C": [2.087, 2.087, 2.103, 2.103]}, "summed_bond_order": 2.06, "intrinsic_charge_e": -0.15}], "centre's_charge_e": {"intrinsic": 0.67, "Bader": 0.69}, "dipole_moment_D": 0.66, "highest_filled_level_eV": -5.79, "orbital_gap_eV": 4.77, "zero_point_energy_kJ_per_mol": 779.6, "entropy_at_298_K_J_per_mol_K": 527, "atoms_Å": "Rh 0.000 0.000 0.000; C -2.019 -2.901 -2.470; H -1.949 -3.157 -3.525; H -3.043 -2.605 -2.236; H -1.795 -3.784 -1.868; C -1.086 -1.792 -2.081; O -1.135 -1.461 -0.861; C -0.263 -1.228 -3.061; H -0.349 -1.629 -4.060; C 0.660 -0.195 -2.872; C 1.459 0.285 -4.048; H 2.522 0.173 -3.828; H 1.221 -0.253 -4.963; H 1.272 1.351 -4.195; O 0.907 0.401 -1.784; C -1.280 0.086 1.667; H -2.254 -0.232 1.306; C -0.321 -0.916 1.848; H -0.629 -1.933 1.622; C 0.913 -0.802 2.704; H 0.663 -0.934 3.765; H 1.570 -1.634 2.442; C 1.662 0.515 2.482; H 1.308 1.283 3.172; H 2.720 0.374 2.708; C 1.516 1.005 1.057; H 2.405 0.930 0.436; C 0.536 1.912 0.642; H 0.747 2.478 -0.263; C -0.547 2.490 1.514; H -1.284 2.953 0.854; H -0.150 3.298 2.142; C -1.241 1.427 2.369; H -2.260 1.747 2.591; H -0.743 1.321 3.334"}}, {"species": "Rh(acac)", "spin_in_ωB97M-V": "broken-symmetry singlet", "spins_relaxed_in_DFT": ["singlet", "triplet"], "other_low_spins'_electronic_energies_over_it_kJ_per_mol": {"triplet": {"ωB97M-V": 5.8, "PBE0-D3(BJ)": 5.3, "r²SCAN-D4": 14.2, "ωB97M(2)": 17.9}}, "in_PBE0-D3(BJ)": {"ligands": [{"ligand": "acac", "count": 1, "distances_Å": {"Rh–O": [1.939, 1.939]}, "summed_bond_order": 1.18, "intrinsic_charge_e": -0.42}], "centre's_charge_e": {"intrinsic": 0.42, "Bader": 0.56}, "atoms_Å": "Rh 0.000 0.000 0.000; C -1.799 1.484 3.475; H -2.383 0.991 4.248; H -0.922 1.950 3.929; H -2.394 2.283 3.028; C -1.359 0.531 2.405; O -0.668 1.061 1.480; C -1.723 -0.817 2.491; H -2.316 -1.098 3.349; C -1.407 -1.843 1.594; C -1.891 -3.236 1.864; H -1.035 -3.910 1.936; H -2.472 -3.296 2.782; H -2.503 -3.577 1.027; O -0.723 -1.720 0.530"}}, {"species": "cod", "spin_in_ωB97M-V": "singlet", "in_PBE0-D3(BJ)": {"bond_lengths_Å": {"C–H": [1.09, 1.1], "C–C": [1.33, 1.5, 1.53]}, "atoms_Å": "C 0.000 0.000 0.000; H 0.542 -0.604 -0.724; C 0.739 0.800 0.763; H 1.810 0.787 0.573; C 0.301 1.754 1.836; H -0.476 1.320 2.462; H 1.148 1.934 2.502; C -0.153 3.109 1.292; H 0.690 3.571 0.765; H -0.362 3.780 2.135; C -1.325 3.129 0.363; H -1.431 4.064 -0.181; C -2.238 2.197 0.105; H -2.987 2.454 -0.639; C -2.364 0.813 0.674; H -3.401 0.489 0.560; H -2.170 0.803 1.745; C -1.480 -0.214 -0.034; H -1.699 -1.211 0.370; H -1.780 -0.263 -1.087"}}, {"species": "Rh(cod)", "spin_in_ωB97M-V": "doublet", "spins_relaxed_in_DFT": ["doublet"], "in_PBE0-D3(BJ)": {"ligands": [{"ligand": "cod", "count": 1, "distances_Å": {"Rh–C": [2.104, 2.104, 2.113, 2.113]}, "summed_bond_order": 2.14, "intrinsic_charge_e": -0.33}], "centre's_charge_e": {"intrinsic": 0.33, "Bader": 0.21}, "atoms_Å": "Rh 0.000 0.000 0.000; C -1.992 -0.675 0.064; H -2.659 0.176 0.195; C -1.476 -0.887 -1.225; H -1.770 -0.178 -1.996; C -0.995 -2.237 -1.714; H -1.207 -2.333 -2.780; H -1.574 -3.022 -1.224; C 0.512 -2.474 -1.489; H 1.062 -2.093 -2.353; H 0.710 -3.554 -1.459; C 1.070 -1.792 -0.267; H 2.136 -1.572 -0.311; C 0.472 -1.799 1.004; H 1.116 -1.573 1.852; C -0.798 -2.560 1.320; H -0.756 -2.922 2.349; H -0.845 -3.452 0.692; C -2.080 -1.722 1.144; H -2.294 -1.204 2.082; H -2.932 -2.393 0.969"}}, {"species": "acac", "spin_in_ωB97M-V": "doublet", "in_PBE0-D3(BJ)": {"bond_lengths_Å": {"C–H": [1.08, 1.09], "C–C": [1.46, 1.5], "C–O": [1.22]}, "atoms_Å": "C 0.000 0.000 0.000; H -0.935 0.480 0.280; H 0.037 -1.022 0.381; H 0.848 0.515 0.453; C 0.118 0.008 -1.492; O -0.749 0.499 -2.202; C 1.276 -0.571 -2.166; H 1.235 -0.497 -3.248; C 2.431 -1.211 -1.556; C 3.485 -1.723 -2.500; H 3.055 -2.457 -3.186; H 4.295 -2.178 -1.937; H 3.875 -0.906 -3.112; O 2.542 -1.328 -0.346"}}, {"species": "Rh(cyclo[CH2CH2CHCHCH2CHCHCH])(acac)", "spin_in_ωB97M-V": "doublet", "spins_relaxed_in_DFT": ["doublet"], "in_PBE0-D3(BJ)": {"ligands": [{"ligand": "acac", "count": 1, "distances_Å": {"Rh–O": [2.037, 2.045]}, "summed_bond_order": 0.7, "intrinsic_charge_e": -0.52}, {"ligand": "cyclo[CH2CH2CHCHCH2CHCHCH]", "count": 1, "distances_Å": {"Rh–C": [2.09, 2.115, 2.128, 2.182]}, "summed_bond_order": 1.86, "intrinsic_charge_e": -0.19}], "centre's_charge_e": {"intrinsic": 0.7, "Bader": 0.72}, "atoms_Å": "Rh 0.000 0.000 0.000; C 2.307 -1.355 -3.373; H 2.057 -1.543 -4.415; H 2.705 -2.268 -2.927; H 3.094 -0.601 -3.318; C 1.125 -0.894 -2.571; O 1.378 -0.634 -1.359; C -0.120 -0.796 -3.201; H -0.157 -1.061 -4.248; C -1.321 -0.391 -2.611; C -2.563 -0.350 -3.452; H -2.949 0.672 -3.470; H -2.389 -0.686 -4.472; H -3.330 -0.974 -2.990; O -1.484 -0.040 -1.406; C 1.644 0.868 1.144; H 2.524 0.945 0.512; C 1.015 2.074 1.478; H 1.443 2.994 1.098; C -0.357 2.105 2.082; H -0.360 1.836 3.142; H -0.757 3.118 2.026; C -1.237 1.178 1.270; H -1.924 1.675 0.593; C -1.462 -0.174 1.519; H -2.328 -0.609 1.027; C -0.917 -0.967 2.676; H -1.055 -2.025 2.441; H -1.499 -0.778 3.587; C 0.568 -0.696 2.899; H 1.027 -1.554 3.397; H 0.714 0.150 3.572; C 1.286 -0.436 1.588; H 1.970 -1.220 1.273"}}, {"species": "H", "spin_in_ωB97M-V": "doublet"}, {"species": "Rh(CH3)(cod)", "spin_in_ωB97M-V": "singlet", "spins_relaxed_in_DFT": ["singlet", "triplet"], "in_PBE0-D3(BJ)": {"ligands": [{"ligand": "CH3", "count": 1, "distances_Å": {"Rh–C": [2.028]}, "summed_bond_order": 0.72, "intrinsic_charge_e": -0.36}, {"ligand": "cod", "count": 1, "distances_Å": {"Rh–C": [2.042, 2.045, 2.162, 2.196]}, "summed_bond_order": 2.04, "intrinsic_charge_e": -0.17}], "centre's_charge_e": {"intrinsic": 0.53, "Bader": 0.42}, "atoms_Å": "Rh 0.000 0.000 0.000; C 0.333 -1.881 -0.679; H -0.486 -2.494 -0.275; H 1.277 -2.373 -0.426; H 0.242 -1.867 -1.774; C -0.134 2.186 0.164; H -0.777 2.506 -0.653; C -0.740 1.594 1.259; H -1.826 1.508 1.240; C -0.107 1.414 2.614; H -0.110 2.357 3.175; H -0.737 0.724 3.180; C 1.317 0.843 2.551; H 1.521 0.296 3.473; H 2.052 1.649 2.512; C 1.521 -0.081 1.365; H 1.726 -1.117 1.620; C 2.008 0.361 0.103; H 2.551 -0.372 -0.488; C 2.331 1.788 -0.250; H 2.437 1.838 -1.336; H 3.308 2.073 0.163; C 1.252 2.784 0.197; H 1.285 3.662 -0.452; H 1.465 3.149 1.203"}}, {"species": "CH3C(O)CHCO", "spin_in_ωB97M-V": "singlet", "in_PBE0-D3(BJ)": {"bond_lengths_Å": {"C–H": [1.08, 1.09], "C–C": [1.32, 1.47, 1.51], "C–O": [1.15, 1.21]}, "atoms_Å": "C 0.000 0.000 0.000; H -0.542 -0.841 -0.424; H 0.526 0.530 -0.798; H 0.750 -0.366 0.705; C -0.971 0.925 0.684; O -2.165 0.742 0.661; C -0.413 2.088 1.390; H -1.083 2.780 1.883; C 0.881 2.327 1.450; O 2.015 2.519 1.491"}}], "relaxed_again_in_plane_waves": {"method": "From the same search, relaxed in rev-vdW-DF2 with the spin held, and with vibrations by finite differences. Its entropy is harmonic, at 1 bar, with softer modes raised to 50 cm⁻¹.", "species": [{"species": "Rh(acac)(cod)", "in_rev-vdW-DF2": {"spin": "singlet", "entropy_at_298_K_J_per_mol_K": 544, "wavenumbers_cm⁻¹_(imaginary_as_negative)": "46 48 74 81 111 130 152 161 167 169 203 251 274 277 278 348 388 388 421 435 474 479 506 535 573 605 655 665 675 687 765 773 789 805 831 859 870 882 924 932 947 962 970 983 993 1003 1008 1014 1018 1061 1067 1138 1159 1170 1189 1202 1211 1224 1252 1283 1287 1313 1316 1345 1347 1353 1354 1395 1421 1421 1422 1425 1427 1440 1447 1464 1465 1473 1514 1542 2894 2895 2946 2954 2954 2954 2956 2956 2981 2989 3011 3011 3015 3015 3028 3031 3050 3050 3107"}}]}, "notes_on_the_results": {"doubts": ["ωB97M-V's energy of Rh(acac)(cod) → Rh(acac) + cod is 49 kJ/mol below CCSD(T)'s 408 (both electronic), so the main value is unsure.", "In ωB97M-V, Rh(acac) is a mixture of spins (⟨S²⟩ is 0.20, against 0.00 for a pure singlet), and its energy isn't corrected for that.", "In ωB97M-V the triplet of Rh(acac) is only 6 kJ/mol higher, which is too little to be sure of its spin."]}, "run_times": ["search over shapes, conformers and spins, with the learned potential OrbMol-v2, 3 runs (25 to 35 atoms): 100 to 216 s each on 16 vCPUs (Intel Xeon).", "rev-vdW-DF2 relaxations and vibrations in plane waves, in the DFT code (35 atoms): 2,180 s on 16 vCPUs (AMD EPYC).", "single points in four functionals in plane waves, in the DFT code, 5 runs (25 to 35 atoms): 79 to 167 s each on 16 vCPUs (AMD EPYC).", "PBE0-D3(BJ) relaxations and vibrations, in the DFT code, 3 runs (25 to 35 atoms): 256 to 649 s each on 16 vCPUs (AMD EPYC).", "single points in four functionals, with PBE0's charges and bond orders, in the DFT code, 4 runs (25 to 35 atoms): 363 to 470 s each on 16 vCPUs (AMD EPYC).", "survey of the ways to fall apart, with the learned potential OrbMol-v2 (35 atoms): 56 s on 16 vCPUs (Intel Xeon).", "PBE0 single points without and with spin–orbit coupling, in the DFT code, 3 runs (34 to 35 atoms): 26 to 215 s each on 16 vCPUs (AMD EPYC).", "CCSD(T) in a triple-zeta basis, and MP2 in a quadruple-zeta one, in the DFT code, 4 runs (21 to 35 atoms): 39 to 148 s each on one H200.", "search over shapes, conformers and spins, with the learned potential OrbMol-v2, 5 runs (10 to 21 atoms): 22 to 100 s each on 4 vCPUs (AMD EPYC, Intel Xeon).", "PBE0-D3(BJ) relaxations and vibrations, in the DFT code, 3 runs (15 to 21 atoms): 38 to 580 s each on 8 vCPUs (AMD EPYC).", "single points in four functionals, with PBE0's charges and bond orders, in the DFT code, 4 runs (15 to 21 atoms): 87 to 428 s each on 8 vCPUs (AMD EPYC).", "PBE0 single points without and with spin–orbit coupling, in the DFT code, 4 runs (1 to 15 atoms): 4 to 289 s each on 4 vCPUs (AMD EPYC).", "CCSD(T) in a triple-zeta basis, and MP2 in a quadruple-zeta one, in the DFT code, 3 runs (14 to 20 atoms): 229 to 373 s each on 16 vCPUs (AMD EPYC).", "single points in four functionals in plane waves, in the DFT code, 7 runs (1 to 21 atoms): 71 to 481 s each on 8 vCPUs (AMD EPYC, Intel Xeon).", "PBE0 single points without and with spin–orbit coupling, in the DFT code, 3 runs (20 to 25 atoms): 6 to 182 s each on 8 vCPUs (AMD EPYC).", "PBE0-D3(BJ) relaxations and vibrations, in the DFT code, 3 runs (1 to 14 atoms): 3 to 58 s each on 4 vCPUs (AMD EPYC).", "single points in four functionals, with PBE0's charges and bond orders, in the DFT code, 3 runs (1 to 14 atoms): 4 to 64 s each on 4 vCPUs (AMD EPYC).", "CCSD(T) in a triple-zeta basis, and MP2 in a quadruple-zeta one, in the DFT code (1 atoms): 2 s on 4 vCPUs (AMD EPYC).", "search for a saddle point, with the learned potential OrbMol-v2 (35 atoms): 903 s on 16 vCPUs (AMD EPYC).", "CCSD(T) in a triple-zeta basis, and MP2 in a quadruple-zeta one, in the DFT code (10 atoms): 28 s on 8 vCPUs (AMD EPYC).", "PBE0-D3(BJ) saddle search and vibrations, in the DFT code (35 atoms): 308 s on 16 vCPUs (AMD EPYC)."]}